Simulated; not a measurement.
{"property": "core-level binding energies and their shifts (XPS)", "surface": "hydroxylated α-Al₂O₃(0001), with 15.3 bridging OH per nm²", "species": "What this step leaves on the surface.", "step": "First ligand exchange, on hydroxylated α-Al₂O₃(0001), with 15.3 bridging OH per nm²: Hf(NEtMe)₄ binds at O–H and loses NEtMe as HNEtMe", "equation": "O–H* + Hf(NEtMe)₄ → O–Hf(NEtMe)₃* + HNEtMe", "notation": "A star marks what is bound to the surface. NEtMe is ethylmethylamido.", "molecules": ["Hf(NEtMe)₄, tetrakis(ethylmethylamido)hafnium (TEMAH)", "HNEtMe, ethylmethylamine"], "structure_from": "r²SCAN+rVV10 in our DFT code relaxed it, after a search with a learned potential. In that functional the step's energy is -2.31 eV, where a negative one is downhill. That doesn't show that the step occurs, and the product may have lower forms.", "series": ["Core levels after a step on several surfaces: Hf(NEtMe)₄ binds at X–H and loses NEtMe as HNEtMe, changing the surface", "Core levels after a step on hydroxylated α-Al₂O₃(0001), with 15.3 bridging OH per nm²: M(NEtMe)₄ binds at O–H and loses NEtMe as HNEtMe, changing the central atom M", "Core levels after a step on hydroxylated α-Al₂O₃(0001), with 15.3 bridging OH per nm²: HfL₄ binds at O–H and loses L as HL, changing the ligand L", "Core levels after a step on hydroxylated α-Al₂O₃(0001), with 15.3 bridging OH per nm²: Hf(NEtMe)₄ loses one NEtMe after another, the first as it arrives from the gas, changing the number of ligands already lost"], "slab": "The slab was cut from the bulk crystal, with 4 Al–O₃–Al layers, of which the lowest is held. Each outer Al was replaced by three H. Its back is bare and relaxed. Here its cell has 49 Al, 84 O, 44 H, Hf, 9 C and 3 N in all, on 1.37 nm², which makes 0.73 of the added species per nm².", "definition": "A binding energy is the energy that takes one electron out of that atom's core shell, with the other electrons relaxed and the nuclei held, as in the main line of an X-ray photoelectron spectrum (XPS). It counts from the clean face's vacuum level, with the substrate's own lines held where they are on the clean face, as spectra are aligned in practice. A measured spectrum counts from the sample's Fermi level, and so lies several eV lower, so it's the distances between the lines here, the substrate's included, that compare with one. A shift is this line less the other, so that a positive one is a higher binding energy. Its initial-state part is the change in the depth of the shell's Kohn–Sham level without a hole, and its final-state part is the rest, which is negative where the hole is better screened. Satellites, multiplets and vibrations are left out.", "method": "Plane-wave PAW DFT in VASP 6.6.1, in r²SCAN, HSE06 and PBEsol, all on that one structure, with a cutoff of 450 eV, real-space projectors, Gaussian smearing of 0.05 eV, the Γ point, and the Coulomb kernel cut off across the vacuum. The PAW files are Al_GW, O, H, Hf_sv_GW, C and N_GW. Each energy is the difference of two self-consistent total energies, with and without the hole (ΔSCF). The hole is spherical and has no spin, and the rest of the core is frozen. The runs have no spin. The electron leaves the slab. Our own classical correction turns the thin slab, with a hole in every cell, into a thick solid with one hole. It treats the hole as a charge in a layered dielectric (after Komsa and Pasquarello, Phys. Rev. Lett. 110, 095505, 2013), whose permittivity is the slab's own answer to a field in r²SCAN. With a hole the bands' fillings are held, with few or no empty bands, so VASP's warnings of too few bands and of their order are expected. The energy is minimised until a step gains under 3 meV, or for at most 16 steps (twice, if those still gain over 30), in PBEsol from the ground state's orbitals, and then in each other functional from the last one's. That aims at the state which grows out of the ground state, though where the hole pulls an empty level down, electrons can drift into it. Charges are Bader's, from critic2, and count the hole's own. They're only a rough guide to a shift, since a hole makes its atom's basin swell, and the border between two atoms of one element moves easily. So a species' gain of Bader electrons overstates what the hole draws from the slab, most of all where its atom is bonded to the surface. A bond here is a distance within about 0.4 Å of the sum of two covalent radii.", "scale": "The calculation gives only differences, so each functional is made to match one measured line of each element, which no shift depends on: Hf 4f7/2 at 14.2 eV from the Fermi level in hafnium (as given by the X-Ray Data Booklet), with HSE06 made to match r²SCAN on HfCl4 gas instead; N 1s at 405.52 eV in NH3 gas (as given by Jana and Herbert, 2023); C 1s at 290.84 eV in CH4 gas (as given by Wang and Chong, 2025); O 1s at 539.9 eV in H2O gas (as given by Ozaki et al., 2016); Al 2p3/2 at 72.7 eV from the Fermi level in aluminium (as given by Preobrajenski et al., 2021), with HSE06 made to match r²SCAN on AlCl3 gas instead. ", "known_errors": "Our lab check was on OH, water and small molecules on oxides, half of them on TiO₂. r²SCAN missed 14 measured shifts between two lines of one element in one sample by 0.30 eV on average, or 11% of their mean size (HSE06 by 0.31 eV and PBEsol by 0.29 eV), and by 1.1 at most, and had the right sign in 14 of the 14 of 0.2 eV or more. It missed 4 distances between lines of unlike elements by 0.34 eV on average, or 0.16% (HSE06 by 0.26 eV and PBEsol by 0.53 eV), and by 0.5 at most. That met our own marks. It had no case like this one, with such a species on this sort of substrate, so these values' errors may be larger. A transition metal's own line in a compound is less sure: r²SCAN missed 6 measured shifts of Ti, Cr, Fe and Co between gases by 0.45 eV on average, or 18% (HSE06 by 0.30 eV). The scale of Hf and Al is set in a metallic crystal, and carries over to other materials less well. On such scales r²SCAN's binding energies of gases were off from measurements by -0.1 to +0.1 eV for Sn, -1.2 to -0.3 eV for Ti, -1.1 to -0.3 eV for Cr, +0.3 to +0.4 eV for Fe and +0.2 to +0.9 eV for Co (at most 0.3%), and no other element was tested. A distance between such a line and another element's has that error too, and shifts between like compounds should be surer. On the molecules by which we chose the PAW files, r²SCAN's shifts differed on average from those of all-electron PySCF, whose whole core relaxes, by 0.04 eV for Hf (2%; 3 molecules; 0.25 eV in the final-state part alone), 0.04 eV for N (1%; 8 molecules; 0.02 eV in the final-state part alone), 0.05 eV for C (1%; 10 molecules; 0.03 eV in the final-state part alone), 0.03 eV for O (2%; 8 molecules; 0.05 eV in the final-state part alone) and 0.15 eV for Al (6%; 6 molecules; 0.09 eV in the final-state part alone). In tests on a few insulators and semiconductors, a line moved by 0.03 eV on average and 0.16 at most with the holes twice as far apart, at the same coverage (21 holes, in PBEsol); by 0.03 eV on average and 0.10 at most with a thicker slab (9 holes, in PBEsol); by 0.01 eV on average and 0.08 at most with a finer k-mesh (15 holes, in PBEsol); by 0.03 eV on average and 0.13 at most with a cutoff of 600 eV and exact projectors (9 holes, in r²SCAN). Between our thin slabs of one compound, the distance of the substrate's own lines from each other varies by up to about 0.4 eV (0.7 in SrTiO₃). No shift of a surface species from a free molecule was checked against measurements, and such a one also has the error of the face's vacuum level. The lines are for this coverage, and include the field of the species in the other cells. In three PBEsol tests outside metals, a quarter of the coverage moved a line by 0.14 to 0.37 eV, or 14 to 27% of the species' change to the vacuum level. A line also depends on its structure: bonds 0.02 Å shorter moved one molecule's Hf 4f by 0.22 eV.", "doubts_on_the_structure": ["Each line's atom is described by its bonds in the structure that was used."], "substrate": {"about": "Its own lines are of a hole on one atom near the clean slab's middle, which is only 4 Å under its outermost atoms, moved by their initial-state shifts to the mean of that element's atoms there.", "binding_energy_eV": {"Al 2p3/2": {"r²SCAN": 77.52, "HSE06": 77.42, "PBEsol": 77.28}, "O 1s": {"r²SCAN": 534.24, "HSE06": 534.16, "PBEsol": 534.34}}, "standard_deviation_of_those_atoms'_levels_in_r²SCAN_eV": {"Al": 0.13, "O": 0.04}, "electronic_permittivity_in_the_slab's_middle_in_r²SCAN": 3.1, "change_of_the_vacuum_level_from_the_clean_face's_in_r²SCAN_eV": 0.49}, "lines": [{"line": "Hf 4f7/2", "atom": "Hf1", "which_is": "Hf in C9H24HfN3, bonded to 3 N, and to 3 O of the surface", "atoms_like_it_with_itself": 1, "bond_lengths_ang": {"N": [2.08, 2.11, 2.12], "surface O": [2.07, 2.31, 2.32]}, "height_over_the_clean_face's_outermost_heavy_atom_ang": 1.7, "binding_energy_eV": {"r²SCAN": 19.39, "HSE06": 19.37, "PBEsol": 19.05}, "shifts": [{"from": "free Hf(NEtMe)4's Hf bonded to 4 N", "eV": {"r²SCAN": -0.75, "HSE06": -0.75, "PBEsol": -0.81}, "initial-state_part_in_r²SCAN_eV": -0.1, "final-state_part_in_r²SCAN_eV": -0.65}], "in_r²SCAN": {"bader_charge_without_and_with_the_hole_e": [2.51, 2.54], "species'_gain_of_bader_electrons_with_the_hole": 0.27, "correction_for_the_hole's_images_already_included_eV": 2.52}}, {"line": "N 1s", "atom": "N2", "which_is": "N in C9H24HfN3, bonded to 2 C and Hf", "atoms_like_it_with_itself": 3, "bond_lengths_ang": {"C": [1.45, 1.46], "Hf": [2.08]}, "height_over_the_clean_face's_outermost_heavy_atom_ang": 2.9, "binding_energy_eV": {"r²SCAN": 401.33, "HSE06": 401.34, "PBEsol": 401.51}, "shifts": [{"from": "free Hf(NEtMe)4's N bonded to 2 C and Hf", "eV": {"r²SCAN": -1.42, "HSE06": -1.48, "PBEsol": -1.42}, "initial-state_part_in_r²SCAN_eV": -0.72, "final-state_part_in_r²SCAN_eV": -0.7}], "in_r²SCAN": {"bader_charge_without_and_with_the_hole_e": [-1.29, -1.2], "species'_gain_of_bader_electrons_with_the_hole": 0.14, "range_of_the_like_atoms'_initial-state_shifts_from_this_one_eV": [-0.18, 0.22], "correction_for_the_hole's_images_already_included_eV": 2.58}}, {"line": "C 1s", "atom": "C3", "which_is": "C in C9H24HfN3, bonded to 3 H and N", "atoms_like_it_with_itself": 3, "bond_lengths_ang": {"H": [1.09, 1.1, 1.1], "N": [1.45]}, "height_over_the_clean_face's_outermost_heavy_atom_ang": 2.7, "binding_energy_eV": {"r²SCAN": 289.3, "HSE06": 289.31, "PBEsol": 289.28}, "shifts": [{"from": "free Hf(NEtMe)4's C bonded to 3 H and N (the mean of 4 such atoms, at 290.79 eV in r²SCAN, which lie from 290.73 to 290.92)", "eV": {"r²SCAN": -1.49, "HSE06": -1.51, "PBEsol": -1.48}, "initial-state_part_in_r²SCAN_eV": -0.7, "final-state_part_in_r²SCAN_eV": -0.79}], "in_r²SCAN": {"bader_charge_without_and_with_the_hole_e": [0.34, -0.74], "species'_gain_of_bader_electrons_with_the_hole": 0.11, "range_of_the_like_atoms'_initial-state_shifts_from_this_one_eV": [-0.05, 0.33], "correction_for_the_hole's_images_already_included_eV": 2.55}}, {"line": "C 1s", "atom": "C4", "which_is": "C in C9H24HfN3, bonded to 2 H, N and C", "atoms_like_it_with_itself": 3, "bond_lengths_ang": {"H": [1.09, 1.1], "N": [1.46], "C": [1.53]}, "height_over_the_clean_face's_outermost_heavy_atom_ang": 3.7, "binding_energy_eV": {"r²SCAN": 289.4, "HSE06": 289.41, "PBEsol": 289.43}, "shifts": [{"from": "free Hf(NEtMe)4's C bonded to 2 H, N and C", "eV": {"r²SCAN": -1.42, "HSE06": -1.45, "PBEsol": -1.41}, "initial-state_part_in_r²SCAN_eV": -0.67, "final-state_part_in_r²SCAN_eV": -0.75}], "in_r²SCAN": {"bader_charge_without_and_with_the_hole_e": [0.43, -0.72], "species'_gain_of_bader_electrons_with_the_hole": 0.12, "range_of_the_like_atoms'_initial-state_shifts_from_this_one_eV": [-0.05, 0.32], "correction_for_the_hole's_images_already_included_eV": 2.64}}, {"line": "C 1s", "atom": "C5", "which_is": "C in C9H24HfN3, bonded to 3 H and C", "atoms_like_it_with_itself": 3, "bond_lengths_ang": {"H": [1.09, 1.09, 1.1], "C": [1.53]}, "height_over_the_clean_face's_outermost_heavy_atom_ang": 3.3, "binding_energy_eV": {"r²SCAN": 288.78, "HSE06": 288.78, "PBEsol": 288.79}, "shifts": [{"from": "free Hf(NEtMe)4's C bonded to 3 H and C", "eV": {"r²SCAN": -1.33, "HSE06": -1.33, "PBEsol": -1.31}, "initial-state_part_in_r²SCAN_eV": -0.5, "final-state_part_in_r²SCAN_eV": -0.83}], "in_r²SCAN": {"bader_charge_without_and_with_the_hole_e": [0.0, -1.09], "species'_gain_of_bader_electrons_with_the_hole": 0.1, "range_of_the_like_atoms'_initial-state_shifts_from_this_one_eV": [-0.02, 0.09], "correction_for_the_hole's_images_already_included_eV": 2.61}}, {"line": "O 1s", "atom": "O6", "which_is": "surface O bonded to H and 2 Al, and to Hf of the species", "atoms_like_it_with_itself": 2, "bond_lengths_ang": {"H": [0.98], "Al": [1.84, 2.04], "species Hf": [2.32]}, "hydrogen_bonds": ["donated to O, 1.98 Å from the H", "donated to O, 2.19 Å from the H"], "height_over_the_clean_face's_outermost_heavy_atom_ang": 0.0, "binding_energy_eV": {"r²SCAN": 535.71, "HSE06": 535.65, "PBEsol": 535.67}, "shifts": [{"from": "the substrate's own line", "eV": {"r²SCAN": 1.47, "HSE06": 1.5, "PBEsol": 1.33}, "initial-state_part_in_r²SCAN_eV": 1.06, "final-state_part_in_r²SCAN_eV": 0.41}], "in_r²SCAN": {"bader_charge_without_and_with_the_hole_e": [-1.5, null], "range_of_the_like_atoms'_initial-state_shifts_from_this_one_eV": [0.0, 0.25], "correction_for_the_hole's_images_already_included_eV": 2.35}}, {"line": "O 1s", "atom": "O7", "which_is": "surface O bonded to 2 Al, and to Hf of the species", "atoms_like_it_with_itself": 1, "bond_lengths_ang": {"Al": [1.8, 1.91], "species Hf": [2.07]}, "hydrogen_bonds": ["accepted from O, 2.21 Å from the H"], "height_over_the_clean_face's_outermost_heavy_atom_ang": 0.0, "binding_energy_eV": {"r²SCAN": 533.46, "HSE06": 533.41, "PBEsol": 533.59}, "shifts": [{"from": "the substrate's own line", "eV": {"r²SCAN": -0.78, "HSE06": -0.75, "PBEsol": -0.75}, "initial-state_part_in_r²SCAN_eV": -0.57, "final-state_part_in_r²SCAN_eV": -0.21}], "in_r²SCAN": {"bader_charge_without_and_with_the_hole_e": [-1.52, -0.88], "correction_for_the_hole's_images_already_included_eV": 2.37}}], "agreement_of_the_functionals": {"shifts_whose_sign_they_agree_on": 7, "shifts_whose_sign_they_disagree_on": 0, "their_mean_span": "0.06 eV, or 5% of the shifts' mean size"}, "clean_face's_top_atoms'_binding_energies_in_r²SCAN_eV": ["O bonded to H and 2 Al, 0.0 Å deep: 535.89", "O bonded to 4 Al, 2.2 Å deep: 534.48"], "structure": {"about": "In Å, with z along the outward normal. The atoms with lines are numbered, and the rest of the species and the slab's nearest atoms follow.", "cell_ang": [[12.576, 0.0, 0.0], [-6.288, 10.891, 0.0], [0.0, 0.0, 22.0]], "atoms": ["Hf1 0.00 0.00 0.00", "N2 -0.06 -1.70 1.19", "C3 3.01 0.28 1.01", "C4 1.54 1.87 1.99", "C5 2.15 3.21 1.56", "O6 -0.06 1.60 -1.68", "O7 -0.94 -0.78 -1.67", "C 1.85 -3.12 1.97", "C 0.84 -2.01 2.29", "C -1.10 -2.70 1.12", "H 2.48 -2.82 1.12", "H 1.35 -4.05 1.70", "H 2.50 -3.32 2.82", "H 0.26 -2.30 3.18", "H 1.39 -1.10 2.56", "H -0.73 -3.72 0.94", "H -1.78 -2.50 0.29", "H -1.69 -2.74 2.05", "N 1.67 0.81 1.00", "H 1.64 3.60 0.67", "H 3.21 3.10 1.32", "H 2.07 3.96 2.35", "H 2.02 1.56 2.93", "H 0.49 2.03 2.23", "H 3.07 -0.60 0.37", "H 3.30 -0.04 2.03", "H 3.79 0.98 0.67", "C -2.42 0.19 3.01", "C -2.68 0.38 1.52", "N -1.62 1.10 0.81", "C -1.64 2.52 1.10", "H -3.23 -0.38 3.47", "H -2.35 1.15 3.54", "H -1.49 -0.35 3.15", "H -3.64 0.91 1.38", "H -2.81 -0.60 1.06", "H -1.53 2.74 2.18", "H -2.60 2.99 0.80", "H -0.83 3.03 0.59", "H -0.95 2.01 -1.72", "Al -2.47 -0.46 -2.57", "Al 1.09 2.69 -2.61", "H -2.59 1.19 -0.83", "Al 0.14 0.06 -3.00", "H -3.28 -1.87 -0.87", "H -1.76 4.11 -0.88", "H -1.26 -2.97 -1.71", "H 4.75 -0.26 -0.89", "H 3.73 -2.32 -0.84", "H 2.68 2.30 -0.83", "O -2.02 -3.58 -1.73", "O 1.55 -0.42 -1.66", "H -4.22 2.90 -0.84", "H 2.30 0.21 -1.67", "H 1.06 -3.27 -0.82", "H 0.08 -5.32 -0.84", "O 4.42 0.00 -1.75", "O -1.40 0.52 -3.89", "H 3.84 4.38 -0.87", "O 1.35 1.22 -3.85", "O 0.67 4.22 -1.71", "O -1.86 3.77 -1.77", "H 1.43 4.83 -1.69"]}, "run_times": ["the ground state of a slab in VASP, in PBEsol and then r²SCAN and then HSE06, with its answer to a field (190 atoms): 2,132 s on 16 vCPUs (AMD EPYC).", "a core hole of a slab in VASP, in PBEsol and then r²SCAN and then HSE06, 7 runs (190 atoms): 1,298 to 1,701 s each on 16 vCPUs (AMD EPYC, Intel Xeon)."]}